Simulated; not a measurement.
{"material": "amorphous Al₀.₉Si₀.₁O₁.₅₅ on monolayer WS₂", "family": "amorphous insulators on monolayer channels", "design": {"channel": "WS2", "host": "Al", "guest": "Si", "share": 0.1, "nitrogen": 0}, "what": "one cell of amorphous Al₀.₉Si₀.₁O₁.₅₅", "formula": "Al44O76Si5", "method": "Quenched from the melt with the learned potential PET-MAD, which also gave the vibrations, and relaxed with its cell in r²SCAN (our DFT code). The gap with vibrations is from one snapshot, so its difference from the gap at rest is noisy. A gap is at Γ. It passes over one filled level for every 20 anions, and up to as many empty ones that are spread over fewer than ten atoms. Our DFT code is version 0.2.0, and VASP is version 6.6.1, in our patched build r10. PET-MAD gives forces in two ways, as the gradient of its energy and by a quicker direct prediction, which needn't agree with it. This cell was quenched with the gradient, and the glasses in the method's own check against measurements with the direct forces. The optical permittivity is from r²SCAN in VASP.", "check_against_measurements": {"summary": "This method failed its check, against 20 barriers for holes by photoemission on MoS₂ and WS₂ of one or more layers. A change of insulator was 1.31 eV off (root mean square), where 0.5 was allowed and predicting no change gives 1.28. The values were 1.0 eV off, and the worst, one each of TiO₂ and ZnO, 2.5 eV. Three changes of channel on silica were 0.95 eV off, against 0.57. Six conduction edges by internal photoemission were from 0.4 eV too low to 1.4 eV too high. These figures are from before hydrogen was tethered to the anions in the melt. The channel's gap, which the barrier for electrons subtracts, is unchecked, as are the density, the permittivity and the bonds.", "properties": {}}, "caveats": ["By our own rule, a cell is partly crystallised if its cations' strongest Bragg peak is over half a perfect crystal's. Glassy ones have 0.15 to 0.4 of it, and some lie between.", "The hybrid's gaps of these glasses can miss those of real films by about 2 eV either way. Silica's is 9.9 eV against a measured 8.9 (Afanas'ev and Stesmans, 2000)."], "quench_ps": 13.8, "partly_crystallised": false, "density_g_cm3": 2.984, "optical_permittivity_zz": 2.671, "gap_ev": {"r2scan": 4.407, "hse06": 5.495, "dielectric_dependent_pbe0": 7.495, "dielectric_dependent_pbe0_with_vibrations": 7.166}, "cations": {"Al": {"anions_around": 4.477, "median_bond_angstrom": 1.81}, "Si": {"anions_around": 4.0, "median_bond_angstrom": 1.615}}, "largest_force_left_ev_angstrom": 0.026, "structure_from_learned_potential": {"lattice_angstrom": [[11.224, 0.0, 0.0], [0.0, 11.224, 0.0], [0.0, 0.0, 11.224]], "sites_fractional": [["O", 0.8708, 0.431, 0.4735], ["O", 0.632, 0.8608, 0.8706], ["Si", 0.5613, 0.7977, 0.9754], ["O", 0.2274, 0.6313, 0.5609], ["Al", 0.6161, 0.9978, 0.8018], ["O", 0.4611, 0.4882, 0.999], ["O", 0.7856, 0.9698, 0.1068], ["Al", 0.62, 0.5131, 0.956], ["Al", 0.9347, 0.4618, 0.6049], ["O", 0.3452, 0.4662, 0.1998], ["O", 0.064, 0.1926, 0.5206], ["O", 0.2018, 0.6209, 0.3075], ["Al", 0.1864, 0.5146, 0.1896], ["Al", 0.0809, 0.6857, 0.5523], ["O", 0.2969, 0.2933, 0.0215], ["Al", 0.3301, 0.4111, 0.9201], ["O", 0.3743, 0.4885, 0.4787], ["Si", 0.6517, 0.5876, 0.3116], ["O", 0.5585, 0.1485, 0.3102], ["Al", 0.9932, 0.1396, 0.3924], ["O", 0.4516, 0.6813, 0.6367], ["O", 0.6006, 0.6621, 0.9695], ["O", 0.4081, 0.8102, 0.9415], ["Al", 0.1111, 0.9768, 0.2201], ["O", 0.7402, 0.123, 0.4916], ["O", 0.0476, 0.6107, 0.1567], ["Al", 0.0372, 0.2708, 0.1998], ["O", 0.5343, 0.2988, 0.5127], ["O", 0.8098, 0.7444, 0.132], ["O", 0.3088, 0.8781, 0.5687], ["O", 0.1645, 0.9944, 0.0676], ["Al", 0.0816, 0.6234, 0.9922], ["Al", 0.8145, 0.727, 0.63], ["O", 0.6595, 0.4146, 0.8447], ["O", 0.8144, 0.8421, 0.527], ["O", 0.9188, 0.3955, 0.1593], ["Al", 0.7201, 0.0746, 0.0069], ["Al", 0.8538, 0.5861, 0.1216], ["O", 0.0711, 0.8375, 0.6043], ["O", 0.0801, 0.6036, 0.8213], ["Al", 0.0895, 0.738, 0.2719], ["O", 0.779, 0.0398, 0.8653], ["Al", 0.9163, 0.6217, 0.8106], ["O", 0.1644, 0.7619, 0.9996], ["O", 0.1242, 0.3782, 0.8736], ["O", 0.9664, 0.8991, 0.9378], ["Al", 0.4008, 0.1067, 0.3106], ["O", 0.9164, 0.0204, 0.6717], ["Al", 0.5811, 0.5875, 0.5955], ["O", 0.2293, 0.5521, 0.0165], ["Al", 0.9632, 0.8723, 0.4856], ["O", 0.5614, 0.8699, 0.5172], ["Al", 0.3093, 0.7061, 0.0162], ["Al", 0.191, 0.9206, 0.6619], ["O", 0.4969, 0.2702, 0.1074], ["O", 0.4991, 0.4707, 0.6699], ["O", 0.741, 0.4825, 0.0509], ["O", 0.6841, 0.0027, 0.6614], ["O", 0.9459, 0.6297, 0.6132], ["O", 0.2846, 0.497, 0.776], ["O", 0.0578, 0.135, 0.8305], ["Al", 0.0248, 0.141, 0.6772], ["Al", 0.7975, 0.3388, 0.7854], ["O", 0.9283, 0.2585, 0.3192], ["O", 0.312, 0.1439, 0.1835], ["O", 0.1891, 0.8697, 0.3081], ["Al", 0.3568, 0.5498, 0.6402], ["Al", 0.3097, 0.6245, 0.4194], ["O", 0.0872, 0.4426, 0.6429], ["O", 0.5666, 0.5166, 0.215], ["O", 0.0133, 0.8555, 0.1822], ["Al", 0.0305, 0.2571, 0.9141], ["Si", 0.4009, 0.3404, 0.4735], ["O", 0.7895, 0.5496, 0.2744], ["Al", 0.2268, 0.1405, 0.0477], ["Al", 0.3622, 0.9494, 0.8661], ["Al", 0.3107, 0.9018, 0.404], ["O", 0.4385, 0.3059, 0.8459], ["O", 0.8709, 0.4775, 0.7526], ["O", 0.4607, 0.9494, 0.745], ["O", 0.5771, 0.8655, 0.0991], ["Si", 0.4494, 0.5425, 0.1384], ["O", 0.4013, 0.6765, 0.1346], ["O", 0.8698, 0.775, 0.7712], ["Al", 0.4527, 0.8407, 0.6238], ["Al", 0.6981, 0.956, 0.4974], ["O", 0.923, 0.6148, 0.9711], ["Al", 0.7795, 0.1332, 0.6502], ["Al", 0.2205, 0.1603, 0.5309], ["O", 0.7002, 0.6399, 0.6685], ["O", 0.2915, 0.0689, 0.426], ["O", 0.4315, 0.9494, 0.3124], ["Al", 0.4537, 0.1997, 0.9681], ["O", 0.0182, 0.7359, 0.4136], ["O", 0.6985, 0.3223, 0.3123], ["O", 0.1777, 0.0711, 0.6515], ["O", 0.3061, 0.2846, 0.5654], ["O", 0.5764, 0.098, 0.9309], ["O", 0.1621, 0.3636, 0.2211], ["O", 0.8939, 0.2489, 0.6827], ["O", 0.8778, 0.302, 0.9203], ["Al", 0.555, 0.3439, 0.7448], ["Al", 0.64, 0.2241, 0.4254], ["Al", 0.8977, 0.8639, 0.0785], ["O", 0.0762, 0.215, 0.0554], ["Al", 0.3257, 0.3059, 0.1893], ["O", 0.6771, 0.2457, 0.7144], ["O", 0.395, 0.7505, 0.3963], ["O", 0.6236, 0.7265, 0.2839], ["O", 0.216, 0.9041, 0.8192], ["O", 0.7314, 0.2126, 0.0909], ["O", 0.9604, 0.9919, 0.3983], ["O", 0.0874, 0.1237, 0.2639], ["Al", 0.1217, 0.9056, 0.9484], ["Al", 0.6172, 0.2442, 0.1992], ["O", 0.6766, 0.9263, 0.3374], ["O", 0.3767, 0.2842, 0.3423], ["Al", 0.8795, 0.9346, 0.8036], ["Al", 0.8433, 0.3942, 0.3264], ["Al", 0.814, 0.3442, 0.0551], ["Al", 0.6992, 0.852, 0.1978], ["Si", 0.1366, 0.4765, 0.7709], ["Al", 0.5332, 0.8375, 0.3612], ["O", 0.615, 0.563, 0.4461], ["O", 0.3425, 0.0832, 0.9439]]}, "structure_after_r2scan": {"lattice_angstrom": [[11.476, 0.273, 0.084], [0.273, 10.904, -0.223], [0.084, -0.223, 11.322]], "sites_fractional": [["O", 0.8414, 0.4221, 0.5038], ["O", 0.6288, 0.8572, 0.8746], ["Si", 0.5606, 0.8057, 0.9827], ["O", 0.2281, 0.6412, 0.5788], ["Al", 0.621, 0.9923, 0.8012], ["O", 0.4709, 0.4878, 0.0053], ["O", 0.7865, 0.9619, 0.1034], ["Al", 0.6219, 0.5148, 0.9656], ["Al", 0.9334, 0.4687, 0.6099], ["O", 0.3416, 0.4722, 0.1995], ["O", 0.0564, 0.1988, 0.5117], ["O", 0.1959, 0.6192, 0.3439], ["Al", 0.19, 0.514, 0.2252], ["Al", 0.0816, 0.6938, 0.5532], ["O", 0.3021, 0.2991, 0.018], ["Al", 0.3407, 0.4186, 0.9202], ["O", 0.3757, 0.4895, 0.4875], ["Si", 0.6431, 0.5822, 0.3124], ["O", 0.5533, 0.1446, 0.3019], ["Al", 0.99, 0.1509, 0.3802], ["O", 0.4458, 0.6858, 0.6373], ["O", 0.6039, 0.6667, 0.9893], ["O", 0.4126, 0.8117, 0.9454], ["Al", 0.1173, 0.9771, 0.2066], ["O", 0.7316, 0.1157, 0.4891], ["O", 0.0907, 0.6171, 0.158], ["Al", 0.0381, 0.2832, 0.187], ["O", 0.5209, 0.2849, 0.5141], ["O", 0.8172, 0.737, 0.1476], ["O", 0.3088, 0.8926, 0.565], ["O", 0.1742, 0.9942, 0.0594], ["Al", 0.1008, 0.6165, 0.9937], ["Al", 0.8176, 0.7284, 0.6356], ["O", 0.6626, 0.4234, 0.845], ["O", 0.8136, 0.8386, 0.5279], ["O", 0.9336, 0.4064, 0.1282], ["Al", 0.7209, 0.068, 0.0048], ["Al", 0.8532, 0.5718, 0.1232], ["O", 0.0722, 0.8484, 0.6175], ["O", 0.0804, 0.5807, 0.8277], ["Al", 0.0953, 0.7478, 0.2816], ["O", 0.7805, 0.0334, 0.8622], ["Al", 0.9239, 0.6254, 0.8292], ["O", 0.1723, 0.7598, 0.9881], ["O", 0.1119, 0.3335, 0.8338], ["O", 0.9733, 0.8923, 0.9448], ["Al", 0.3967, 0.1091, 0.3064], ["O", 0.9103, 0.0143, 0.6467], ["Al", 0.5804, 0.5916, 0.5983], ["O", 0.2547, 0.5514, 0.9841], ["Al", 0.9548, 0.8978, 0.507], ["O", 0.5581, 0.8682, 0.5146], ["Al", 0.3156, 0.7049, 0.0105], ["Al", 0.1927, 0.9293, 0.6638], ["O", 0.493, 0.2692, 0.1119], ["O", 0.503, 0.4756, 0.6753], ["O", 0.7416, 0.4807, 0.0538], ["O", 0.6788, 0.004, 0.66], ["O", 0.9495, 0.6317, 0.6009], ["O", 0.2806, 0.4727, 0.7647], ["O", 0.0188, 0.0857, 0.8241], ["Al", 0.014, 0.1375, 0.6614], ["Al", 0.7982, 0.3446, 0.7831], ["O", 0.9301, 0.2835, 0.3112], ["O", 0.3124, 0.1433, 0.1784], ["O", 0.1953, 0.8738, 0.2993], ["Al", 0.3565, 0.5499, 0.6486], ["Al", 0.3118, 0.632, 0.4399], ["O", 0.0838, 0.4379, 0.6299], ["O", 0.5589, 0.5077, 0.2194], ["O", 0.0188, 0.857, 0.1816], ["Al", 0.021, 0.2305, 0.9009], ["Si", 0.3935, 0.337, 0.4749], ["O", 0.7813, 0.5346, 0.2809], ["Al", 0.2336, 0.1436, 0.0433], ["Al", 0.3668, 0.9452, 0.8632], ["Al", 0.3094, 0.9068, 0.3994], ["O", 0.4496, 0.3074, 0.8485], ["O", 0.8727, 0.4864, 0.7597], ["O", 0.4641, 0.9487, 0.7446], ["O", 0.5782, 0.8808, 0.1043], ["Si", 0.4463, 0.5458, 0.1428], ["O", 0.3932, 0.6834, 0.1381], ["O", 0.879, 0.7768, 0.7751], ["Al", 0.4494, 0.8468, 0.6185], ["Al", 0.6935, 0.9473, 0.4988], ["O", 0.9388, 0.6215, 0.988], ["Al", 0.7741, 0.1304, 0.6429], ["Al", 0.2091, 0.1693, 0.5274], ["O", 0.6973, 0.6513, 0.6617], ["O", 0.2819, 0.0768, 0.4177], ["O", 0.4304, 0.9491, 0.3126], ["Al", 0.4562, 0.2006, 0.9679], ["O", 0.024, 0.7583, 0.4217], ["O", 0.6906, 0.3137, 0.3224], ["O", 0.1684, 0.086, 0.652], ["O", 0.2959, 0.2894, 0.5617], ["O", 0.5817, 0.0995, 0.9312], ["O", 0.1655, 0.3599, 0.2233], ["O", 0.8915, 0.2445, 0.6829], ["O", 0.8731, 0.2901, 0.9137], ["Al", 0.5605, 0.3492, 0.75], ["Al", 0.6281, 0.2112, 0.4236], ["Al", 0.9039, 0.8508, 0.0816], ["O", 0.083, 0.2161, 0.04], ["Al", 0.3325, 0.3068, 0.1839], ["O", 0.6817, 0.2524, 0.7093], ["O", 0.3943, 0.7509, 0.3974], ["O", 0.6174, 0.7213, 0.2746], ["O", 0.2239, 0.9078, 0.8158], ["O", 0.731, 0.2136, 0.0924], ["O", 0.955, 0.0045, 0.4026], ["O", 0.0765, 0.1278, 0.2489], ["Al", 0.1249, 0.9047, 0.942], ["Al", 0.6137, 0.2447, 0.2002], ["O", 0.6733, 0.9212, 0.3402], ["O", 0.3733, 0.2872, 0.3398], ["Al", 0.9076, 0.9526, 0.8079], ["Al", 0.8194, 0.3925, 0.3583], ["Al", 0.8181, 0.3379, 0.052], ["Al", 0.6999, 0.8518, 0.1977], ["Si", 0.1365, 0.4516, 0.7588], ["Al", 0.5319, 0.8367, 0.3599], ["O", 0.6068, 0.5634, 0.4461], ["O", 0.3488, 0.0855, 0.9399]]}, "run_times": ["r²SCAN and HSE06 on the channel in our DFT code, 2 runs (3 to 12 atoms): 22 to 28 s each on 16 vCPUs (AMD EPYC, Intel Xeon).", "melt and quench of the film with PET-MAD, 16 runs (147 atoms): 881 to 2,013 s each on 4 vCPUs (Intel Xeon).", "relaxation of the sheet on the film with PET-MAD and D3, 16 runs (183 atoms): 630 to 2,398 s each on 4 vCPUs (AMD EPYC).", "r²SCAN+rVV10 relaxation of the stack in our DFT code, 16 runs (183 atoms): 53 to 1,229 s each on 16 vCPUs (AMD EPYC, Intel Xeon).", "melt, quench and vibrations of the glass with PET-MAD, on its energy's gradient, 6 runs (125 atoms): 4,463 to 4,611 s each on 4 vCPUs (AMD EPYC).", "r²SCAN relaxation of the glass in our DFT code, 6 runs (125 atoms): 143 to 1,448 s each on 16 vCPUs (AMD EPYC, Intel Xeon).", "levels of the glass in our DFT code, once with HSE06 and twice with dielectric-dependent PBE0, 6 runs (125 atoms): 157 to 767 s each on 16 vCPUs (AMD EPYC, Intel Xeon)."]}